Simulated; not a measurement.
{"formula": "LiF", "space_group": "Fm-3m", "property": "an insulator's onset of absorption, refractive index and limiting solar efficiency", "method": {"name": "an absorption spectrum, starting from the crystal as relaxed in r²SCAN", "program": "dft", "settings": {"gap": "G0W0", "wavelength": 589, "thickness": 500}, "run_in": "r²SCAN", "by_quantity": ["optical gap: r²SCAN with independent particles and G₀W₀'s gap, where absorption reaches 1 per μm", "band gap: G₀W₀ from r²SCAN", "birefringence: r²SCAN with independent particles and G₀W₀'s gap, at 589 nm; in size", "birefringence: r²SCAN with independent particles and G₀W₀'s gap, at long wavelengths; in size", "electronic permittivity: r²SCAN with independent particles and G₀W₀'s gap", "refractive index: r²SCAN with independent particles and G₀W₀'s gap, at 589 nm", "refractive index: r²SCAN with independent particles and G₀W₀'s gap, at long wavelengths"], "in_general": "Direct transitions are summed as independent particles, usually on r²SCAN's bands, and all are moved by one shift, to the chosen method's least direct gap. Excitons, local fields, phonons and spin–orbit coupling are left out. Abbe numbers are typically a quarter too high, and absorption near the edge is often only half the measured. The DFT code gives the shifted dielectric function and the gap's transitions, from few k-points, since it interpolates by k·p theory. Our own scripts work out the absorption, indices, Kane energy and a film's limiting efficiency under NREL's ASTM G173 spectrum.", "caveats": ["A shift to G₀W₀'s gap, with no excitons to draw the absorption back down, tends to make the index and its dispersion too low, most where the gap is wide."]}, "notes": ["A shift to G₀W₀'s gap, with no excitons to draw the absorption back down, tends to make the index and its dispersion too low, most where the gap is wide. Our tests of the index and the Abbe number were with HSE06's gap."], "values": {"photon_energy_at_which_absorption_reaches_1_per_μm_in_eV": 14.83, "height_of_the_onset_of_absorption_above_the_band_gap_in_eV": 0, "Kane_energy_of_the_transition_across_the_least_direct_gap_in_eV": 8.98, "spread_of_the_onset_of_absorption_between_polarisations_in_eV": 0, "absorption_coefficient_at_589_nm_in_per_μm": 0, "limiting_solar_efficiency_of_a_film_500_nm_thick_in_%": 0, "refractive_index_at_589_nm": 1.34, "refractive_index_at_589_nm_if_that_lies_below_the_direct_gap": 1.34, "long-wave_refractive_index_by_independent_particles": 1.34, "electronic_permittivity_by_independent_particles": 1.8, "birefringence_at_589_nm": 0, "birefringence_at_589_nm_if_that_lies_below_the_direct_gap": 0, "long-wave_birefringence_by_independent_particles": 0, "Abbe_number": 200.3, "band_gap_by_G₀W₀_to_which_the_spectrum_is_moved_in_eV": 14.83}, "structure": {"cell": {"a": 3.99}, "sites": [["Li", "4a", 0, 0, 0], ["F", "4b", 0.5, 0.5, 0.5]], "relaxed_in": "r²SCAN", "starting_structure": "a measured one from the Crystallography Open Database"}, "notes_on_the_results": {"notes": ["Optical spectrum by independent particles, in the DFT code with r²SCAN, without excitons, local fields, phonons or spin–orbit coupling. Every transition is moved up by 4.50 eV, which makes the least direct gap the same as in G₀W₀ from r²SCAN, 14.83 eV. That is also its band gap.", "The transition across r²SCAN's least direct gap, at Γ, is allowed: its Kane energy 2|p|²/m is 8.98 eV, as a mean over polarisations. That is summed over the 3 transitions within about 0.03 eV of the lowest.", "Averaged over polarisations, absorption reaches 1 per μm (10⁴ cm⁻¹) at 14.83 eV, which is at the band gap of 14.83 eV, and 10 per μm at 14.94 eV. At 589 nm (2.10 eV) there is none.", "Up to 22 eV, the mean ε₂ has a peak of 2.6 at 16.9 eV.", "With the ions held, the mean permittivity is 1.80 in the static limit, for a long-wave index of 1.34. At 589 nm the refractive index is 1.34. The index rises by 0.0017 from 656 to 486 nm, for an Abbe number of 200.3.", "So wide a gap takes little sunlight: a film 500 nm thick would have a limiting efficiency of 0.0%."]}, "run_times": {"this_calculation": ["G₀W₀@r²SCAN quasiparticle energies with their ground state, 6 runs (2 atoms): from 2 s (3×3×3 k-mesh, 41 bands, 100 eV screening cutoff) to 47 s (8×8×8 k-mesh, 41 bands, 100 eV screening cutoff) on 4 vCPUs (Intel Xeon), summing to 90 s.", "r²SCAN single point with band energies (2 atoms, 8×8×8 k-mesh, bands at 28 k-points): 2 s on 4 vCPUs (Intel Xeon).", "r²SCAN single point with independent-particle optics, 2 runs (2 atoms, 10×10×10 k-mesh): 3 s (1 k-point for the optics, 5 empty bands) and 11 s (7 empty bands) on 4 vCPUs (Intel Xeon).", "Together these used 7.1 vCPU-minutes."]}}